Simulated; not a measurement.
{"formula": "BiScO3", "space_group": "P2_1/c", "property": "orbital make-up of the electronic states", "method": {"name": "r²SCAN, with Löwdin's projections of the states", "program": "our DFT code", "known_error": "In our tests on 61 crystals, our DFT code and VASP agreed within 0.05 eV on a centre and 1 point on a share nine times in ten, but another choice of orbitals often changes a share by 10 to 60% of itself, and typically moves a centre by 0.1 eV, or by 0.3 for an early metal's d and 0.7 for a metal's p."}, "notes": ["Our DFT code projects the states on free atoms' orbitals, made orthogonal by Löwdin's method, and our own script averages over energy, so counts and shares are approximate.", "A shell's centre is the mean energy of the middle 80% of its filled states, over all its element's atoms, and its marks are the means around their 10% and 90% points. Its count includes its share of the bonds, so a formally empty shell has one too.", "What a shell has below the lowest energy that is counted, as in the 2s bands of N, O and F, is left out, so its count can be short.", "Energies are from the valence-band top, and states are counted down to −12 eV, or −17 for Bi 6s. A shell may have gaps between its marks, so its centre is a mean and needn't be a level. Weight in a distant band can pull a mark far out, and the centre too.", "The shares of the highest filled and the lowest empty state are means over any states that are degenerate with them. Those within 0.3 eV can differ, since a flatter band nearby can outweigh that state.", "The rest of the states lies in shells that aren't named, such as most elements' outer s, or in no orbital, as between the atoms. Most metals' empty p shells aren't projected on, so their neighbours' counts and shares take in part of that weight.", "The d shell of Sc is wide enough to take in part of the neighbours' states, so its weight in the filled states can be too high.", "These states are calculated without spin–orbit coupling, which would split Bi 6p.", "The remaining notes are on the crystal's structure and ground state.", "With spin–orbit coupling a gap in r²SCAN is usually too narrow, so it needn't be nearer the real one than the gap without."], "values": {"filled_shells": {"Bi 6s": {"electrons_per_atom": 1.7, "centre_eV": -8.05, "lower_mark_eV": -9.7, "upper_mark_eV": -0.7}, "Bi 6p": {"electrons_per_atom": 1.4, "centre_eV": -3.32, "lower_mark_eV": -4.4, "upper_mark_eV": -1.0}, "Sc 3d": {"electrons_per_atom": 1.2, "centre_eV": -2.53, "lower_mark_eV": -4.4, "upper_mark_eV": -1.0}, "O 2p": {"electrons_per_atom": 5.0, "centre_eV": -2.11, "lower_mark_eV": -4.2, "upper_mark_eV": -0.6}}, "shares_within_0.3_eV_of_the_valence_band_top_percent": {"O 2p": 75, "Bi 6s": 13, "Bi 6p": 7, "Sc 3d": 3, "the rest": 2}, "shares_within_0.3_eV_of_the_conduction_band_bottom_percent": {"Bi 6p": 58, "O 2p": 15, "Sc 3d": 9, "Bi 6s": 2, "the rest": 16}, "shares_of_the_highest_filled_state_percent": {"O 2p": 76, "Bi 6s": 14, "Bi 6p": 6, "Sc 3d": 2, "the rest": 2}, "shares_of_the_lowest_empty_state_percent": {"Bi 6p": 59, "O 2p": 13, "Sc 3d": 9, "Bi 6s": 2, "the rest": 17}}, "structure": {"cell": {"a": 6.638, "b": 5.567, "c": 7.676, "beta": 99.14}, "sites": [["Bi", "4e", 0.1436, 0.2184, 0.142], ["Sc", "4e", 0.4257, 0.7434, 0.0707], ["O", "4e", 0.1297, 0.6558, 0.5783], ["O", "4e", 0.2898, 0.0796, 0.4495], ["O", "4e", 0.4953, 0.5939, 0.3317]], "relaxed_in": "r²SCAN", "starting_structure": "a calculated one from the Alexandria database"}, "ground_state": {"method": "r²SCAN", "program": "our DFT code", "energy_above_hull_meV_per_atom": 57, "magnetic_order": "none"}, "notes_on_the_results": {"notes": ["The remaining notes are on the crystal's structure and ground state.", "Another structure of this formula, one from the Materials Project in space group C2/c, lies 31 meV per atom below the crystal.", "Without spin–orbit coupling, a wide gap in r²SCAN of an oxide of Bi is typically within about 10% of the measured edge of absorption."]}, "run_times": {"this_property": ["Our DFT code, r²SCAN single point with density of states (20 atoms, 80 k-points, 720-point k-mesh for the density of states): 37 s on 16 vCPUs (AMD EPYC)."]}}